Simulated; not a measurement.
{"series": "The ions of MCl(CO)3, in the gas", "what_changes": "the central atom, M", "about": "These values are gathered from the members' own records, and the series may have further members that aren't given here. A pair of members is compared in the methods that have both. The methods disagree on it if two put it in opposite orders, each by more than any stated margin, and it's otherwise too close to tell if one is within that margin. Signs are counted likewise. A percentage is null where the mean size is within the margin. Agreement between methods doesn't show that they're right.", "quantities": [{"quantity": "the vertical ionisation energy, in eV", "methods_and_checks": ["Single points in PySCF, in a triple-zeta basis with diffuse functions (quadruple zeta for CCSD(T)), on ωB97X-D3(BJ) structures, with a shared spin–orbit shift and, unless the value is vertical, zero-point energy. A member may never have been made. The check that follows covers only the members that are marked as within it. On 24 measured vertical ionisation energies of transition metals' compounds (d⁰ and d¹⁰ halides and oxides, metallocenes and two carbonyls), ωB97M-V is off by a mean of 0.22 eV (2.3%), which passes the limit of 5% that was set beforehand, as do its trends."], "members": [{"member": "MoCl(CO)3", "ωB97M-V": 8.68, "PBE0-D3(BJ)": 8.78, "r²SCAN-D4": 8.76, "B2GP-PLYP-D3(BJ)": 8.89, "CCSD(T)": 8.79}, {"member": "MnCl(CO)3", "note": "The double hybrid lies 0.68 eV outside the other functionals' range for this value. Either side may be wrong, as where one determinant describes a species badly.", "ωB97M-V": 9.24, "PBE0-D3(BJ)": 9.3, "r²SCAN-D4": 9.39, "B2GP-PLYP-D3(BJ)": 10.08, "CCSD(T)": 9.49}, {"member": "FeCl(CO)3", "note": "The methods disagree on the spin of FeCl(CO)3: the quartet is lower in ωB97M-V, by up to 0.09 eV. The relaxed FeCl(CO)3 is taken as the doublet in every method.", "ωB97M-V": 8.44, "PBE0-D3(BJ)": 8.51, "r²SCAN-D4": 8.8, "B2GP-PLYP-D3(BJ)": 9.14, "CCSD(T)": 8.64}, {"member": "RuCl(CO)3", "ωB97M-V": 9.14, "PBE0-D3(BJ)": 9.14, "r²SCAN-D4": 9.14, "B2GP-PLYP-D3(BJ)": 9.35, "CCSD(T)": 9.16}, {"member": "CoCl(CO)3", "note": "The methods disagree on the spin of CoCl(CO)3: the singlet is lower in B2GP-PLYP-D3(BJ), by up to 0.07 eV. The relaxed CoCl(CO)3 is taken as the triplet in every method.", "ωB97M-V": 8.83, "PBE0-D3(BJ)": 8.9, "r²SCAN-D4": 9.14, "B2GP-PLYP-D3(BJ)": 9.49, "CCSD(T)": 8.94}, {"member": "RhCl(CO)3", "ωB97M-V": 9.21, "PBE0-D3(BJ)": 9.24, "r²SCAN-D4": 9.29, "B2GP-PLYP-D3(BJ)": 9.46, "CCSD(T)": 9.33}, {"member": "IrCl(CO)3", "ωB97M-V": 9.06, "PBE0-D3(BJ)": 9.16, "r²SCAN-D4": 9.18, "B2GP-PLYP-D3(BJ)": 9.35, "CCSD(T)": 9.24}], "agreement": {"margin": 0.05, "all methods": {"on_each_member's_sign": {"agree": 7, "disagree": 0}, "on_each_pair's_order": {"agree": 15, "disagree": 4, "too_close_to_tell": 2}}, "PBE0-D3(BJ) against ωB97M-V": {"on_each_member's_sign": {"agree": 7, "disagree": 0}, "on_each_pair's_order": {"agree": 19, "disagree": 0, "too_close_to_tell": 2}, "mean_difference": 0.0614, "mean_absolute_difference_as_percent_of_the_mean_size": 0.7, "mean_absolute_difference_in_changes_between_members_as_percent_of_their_mean_size": 11.9}, "r²SCAN-D4 against ωB97M-V": {"on_each_member's_sign": {"agree": 7, "disagree": 0}, "on_each_pair's_order": {"agree": 16, "disagree": 0, "too_close_to_tell": 5}, "mean_difference": 0.157, "mean_absolute_difference_as_percent_of_the_mean_size": 1.8, "mean_absolute_difference_in_changes_between_members_as_percent_of_their_mean_size": 42.7}, "B2GP-PLYP-D3(BJ) against ωB97M-V": {"on_each_member's_sign": {"agree": 7, "disagree": 0}, "on_each_pair's_order": {"agree": 15, "disagree": 3, "too_close_to_tell": 3}, "mean_difference": 0.451, "mean_absolute_difference_as_percent_of_the_mean_size": 5.0, "mean_absolute_difference_in_changes_between_members_as_percent_of_their_mean_size": 87.0}, "CCSD(T) against ωB97M-V": {"on_each_member's_sign": {"agree": 7, "disagree": 0}, "on_each_pair's_order": {"agree": 19, "disagree": 1, "too_close_to_tell": 1}, "mean_difference": 0.141, "mean_absolute_difference_as_percent_of_the_mean_size": 1.6, "mean_absolute_difference_in_changes_between_members_as_percent_of_their_mean_size": 24.9}}}, {"quantity": "the adiabatic ionisation energy, in eV", "methods_and_checks": ["Single points in PySCF, in a triple-zeta basis with diffuse functions (quadruple zeta for CCSD(T)), on ωB97X-D3(BJ) structures, with a shared spin–orbit shift and, unless the value is vertical, zero-point energy. A member may never have been made. Each ion has the lowest form that any start reached. Other isomers weren't searched for, and may lie lower. The check that follows covers only the members that are marked as within it. On 23 measured adiabatic ionisation energies of transition metals' compounds (small oxides, carbonyls, Cp compounds and three monofluorides), ωB97M-V is off by a mean of 0.22 eV (2.9%), which passes the limit of 5% that was set beforehand, as do its trends."], "members": [{"member": "MoCl(CO)3", "ωB97M-V": 8.14, "PBE0-D3(BJ)": 8.42, "r²SCAN-D4": 8.52, "B2GP-PLYP-D3(BJ)": 8.51, "CCSD(T)": 8.37}, {"member": "MnCl(CO)3", "note": "ωB97M-V is 0.49 eV from CCSD(T) for this value, so the main value is unsure. CCSD(T) is unsure, since its triples move it by 1.56 eV for this value.", "ωB97M-V": 6.77, "PBE0-D3(BJ)": 7.18, "r²SCAN-D4": 8.36, "B2GP-PLYP-D3(BJ)": 7.71, "CCSD(T)": 7.26}, {"member": "FeCl(CO)3", "note": "The methods disagree on the spin of FeCl(CO)3: the quartet is lower in ωB97M-V, by up to 0.09 eV. The relaxed FeCl(CO)3 is taken as the doublet in every method. ωB97M-V is 0.38 eV from CCSD(T) for this value, so the main value is unsure. Its own record has more doubts.", "ωB97M-V": 7.4, "PBE0-D3(BJ)": 7.73, "r²SCAN-D4": 8.54, "B2GP-PLYP-D3(BJ)": 8.29, "CCSD(T)": 7.79}, {"member": "RuCl(CO)3", "ωB97M-V": 8.06, "PBE0-D3(BJ)": 8.03, "r²SCAN-D4": 7.95, "B2GP-PLYP-D3(BJ)": 8.04, "CCSD(T)": 8.01}, {"member": "CoCl(CO)3", "note": "The methods disagree on the spin of CoCl(CO)3: the singlet is lower in B2GP-PLYP-D3(BJ), by up to 0.07 eV. The relaxed CoCl(CO)3 is taken as the triplet in every method. The methods disagree on the spin of CoCl(CO)3⁺: the doublet is lower in r²SCAN-D4, by up to 0.23 eV. The relaxed CoCl(CO)3⁺ is taken as the quartet in every method. Its own record has more doubts.", "ωB97M-V": 8.23, "PBE0-D3(BJ)": 8.46, "r²SCAN-D4": 8.98, "B2GP-PLYP-D3(BJ)": 8.97, "CCSD(T)": 8.55}, {"member": "RhCl(CO)3", "ωB97M-V": 8.93, "PBE0-D3(BJ)": 9.08, "r²SCAN-D4": 9.23, "B2GP-PLYP-D3(BJ)": 9.33, "CCSD(T)": 9.16}, {"member": "IrCl(CO)3", "ωB97M-V": 8.9, "PBE0-D3(BJ)": 9.04, "r²SCAN-D4": 9.09, "B2GP-PLYP-D3(BJ)": 9.29, "CCSD(T)": 9.11}], "agreement": {"margin": 0.05, "all methods": {"on_each_member's_sign": {"agree": 7, "disagree": 0}, "on_each_pair's_order": {"agree": 16, "disagree": 2, "too_close_to_tell": 3}}, "PBE0-D3(BJ) against ωB97M-V": {"on_each_member's_sign": {"agree": 7, "disagree": 0}, "on_each_pair's_order": {"agree": 19, "disagree": 0, "too_close_to_tell": 2}, "mean_difference": 0.216, "mean_absolute_difference_as_percent_of_the_mean_size": 2.8, "mean_absolute_difference_in_changes_between_members_as_percent_of_their_mean_size": 19.0}, "r²SCAN-D4 against ωB97M-V": {"on_each_member's_sign": {"agree": 7, "disagree": 0}, "on_each_pair's_order": {"agree": 17, "disagree": 2, "too_close_to_tell": 2}, "mean_difference": 0.606, "mean_absolute_difference_as_percent_of_the_mean_size": 7.9, "mean_absolute_difference_in_changes_between_members_as_percent_of_their_mean_size": 77.2}, "B2GP-PLYP-D3(BJ) against ωB97M-V": {"on_each_member's_sign": {"agree": 7, "disagree": 0}, "on_each_pair's_order": {"agree": 19, "disagree": 1, "too_close_to_tell": 1}, "mean_difference": 0.53, "mean_absolute_difference_as_percent_of_the_mean_size": 6.6, "mean_absolute_difference_in_changes_between_members_as_percent_of_their_mean_size": 44.2}, "CCSD(T) against ωB97M-V": {"on_each_member's_sign": {"agree": 7, "disagree": 0}, "on_each_pair's_order": {"agree": 20, "disagree": 0, "too_close_to_tell": 1}, "mean_difference": 0.26, "mean_absolute_difference_as_percent_of_the_mean_size": 3.4, "mean_absolute_difference_in_changes_between_members_as_percent_of_their_mean_size": 21.5}}}, {"quantity": "the adiabatic electron affinity, in eV", "methods_and_checks": ["Single points in PySCF, in a triple-zeta basis with diffuse functions (quadruple zeta for CCSD(T)), on ωB97X-D3(BJ) structures, with a shared spin–orbit shift and, unless the value is vertical, zero-point energy. A member may never have been made. Each ion has the lowest form that any start reached. Other isomers weren't searched for, and may lie lower. The check that follows covers only the members that are marked as within it. On 36 measured adiabatic electron affinities of transition metals' compounds (mostly oxides and carbonyls, with only two halides), ωB97M-V is off by a mean of 0.20 eV (9.8%), which passes the limit of 12% that was set beforehand, as do its trends."], "members": [{"member": "MoCl(CO)3", "ωB97M-V": 3.22, "PBE0-D3(BJ)": 3.45, "r²SCAN-D4": 3.51, "B2GP-PLYP-D3(BJ)": 3.69, "CCSD(T)": 3.57}, {"member": "MnCl(CO)3", "note": "In the reference determinant of CCSD(T), MnCl(CO)3⁻ is a mixture of spins (⟨S²⟩ is 1.19, against 0.75 for a pure doublet), which makes CCSD(T) and B2GP-PLYP-D3(BJ) less sure.", "ωB97M-V": 1.88, "PBE0-D3(BJ)": 2.16, "r²SCAN-D4": 2.29, "B2GP-PLYP-D3(BJ)": 1.34, "CCSD(T)": 2.07}, {"member": "FeCl(CO)3", "note": "The methods disagree on the spin of FeCl(CO)3: the quartet is lower in ωB97M-V, by up to 0.09 eV. The relaxed FeCl(CO)3 is taken as the doublet in every method. In the reference determinant of CCSD(T), FeCl(CO)3⁻ is a mixture of spins (⟨S²⟩ is 2.64, against 2.00 for a pure triplet), which makes CCSD(T) and B2GP-PLYP-D3(BJ) less sure.", "ωB97M-V": 2.5, "PBE0-D3(BJ)": 2.75, "r²SCAN-D4": 3.02, "B2GP-PLYP-D3(BJ)": 1.98, "CCSD(T)": 2.75}, {"member": "RuCl(CO)3", "note": "ωB97M-V is 0.38 eV from CCSD(T) for this value, so the main value is unsure.", "ωB97M-V": 2.56, "PBE0-D3(BJ)": 2.78, "r²SCAN-D4": 2.98, "B2GP-PLYP-D3(BJ)": 3.24, "CCSD(T)": 2.93}, {"member": "CoCl(CO)3", "note": "The methods disagree on the spin of CoCl(CO)3: the singlet is lower in B2GP-PLYP-D3(BJ), by up to 0.07 eV. The relaxed CoCl(CO)3 is taken as the triplet in every method. ωB97M-V is 0.46 eV from CCSD(T) for this value, so the main value is unsure. Its own record has more doubts.", "ωB97M-V": 1.68, "PBE0-D3(BJ)": 1.93, "r²SCAN-D4": 2.41, "B2GP-PLYP-D3(BJ)": 1.56, "CCSD(T)": 2.13}, {"member": "RhCl(CO)3", "ωB97M-V": 1.45, "PBE0-D3(BJ)": 1.64, "r²SCAN-D4": 1.85, "B2GP-PLYP-D3(BJ)": 1.72, "CCSD(T)": 1.51}, {"member": "IrCl(CO)3", "ωB97M-V": 1.5, "PBE0-D3(BJ)": 1.7, "r²SCAN-D4": 1.83, "B2GP-PLYP-D3(BJ)": 1.56, "CCSD(T)": 1.49}], "agreement": {"margin": 0.05, "all methods": {"on_each_member's_sign": {"agree": 7, "disagree": 0}, "on_each_pair's_order": {"agree": 14, "disagree": 5, "too_close_to_tell": 2}}, "PBE0-D3(BJ) against ωB97M-V": {"on_each_member's_sign": {"agree": 7, "disagree": 0}, "on_each_pair's_order": {"agree": 19, "disagree": 0, "too_close_to_tell": 2}, "mean_difference": 0.231, "mean_absolute_difference_as_percent_of_the_mean_size": 11.0, "mean_absolute_difference_in_changes_between_members_as_percent_of_their_mean_size": 4.8}, "r²SCAN-D4 against ωB97M-V": {"on_each_member's_sign": {"agree": 7, "disagree": 0}, "on_each_pair's_order": {"agree": 18, "disagree": 1, "too_close_to_tell": 2}, "mean_difference": 0.443, "mean_absolute_difference_as_percent_of_the_mean_size": 21.0, "mean_absolute_difference_in_changes_between_members_as_percent_of_their_mean_size": 20.8}, "B2GP-PLYP-D3(BJ) against ωB97M-V": {"on_each_member's_sign": {"agree": 7, "disagree": 0}, "on_each_pair's_order": {"agree": 15, "disagree": 4, "too_close_to_tell": 2}, "mean_difference": 0.0429, "mean_absolute_difference_as_percent_of_the_mean_size": 18.0, "mean_absolute_difference_in_changes_between_members_as_percent_of_their_mean_size": 73.1}, "CCSD(T) against ωB97M-V": {"on_each_member's_sign": {"agree": 7, "disagree": 0}, "on_each_pair's_order": {"agree": 19, "disagree": 1, "too_close_to_tell": 1}, "mean_difference": 0.237, "mean_absolute_difference_as_percent_of_the_mean_size": 11.4, "mean_absolute_difference_in_changes_between_members_as_percent_of_their_mean_size": 26.2}}}, {"quantity": "the peak of the total cross section for ionisation by electrons, in Å²", "methods_and_checks": ["The binary-encounter-Bethe (BEB) model, on PySCF's Hartree–Fock orbitals with its threshold moved to DFT's ionisation energy, or on G₀W₀'s levels from ωB97X-D3(BJ). Both have core potentials beyond Ne. On 1 measured peak cross section of a transition metal's compound, BEB on Hartree–Fock's levels is off by 0.30 Å² (2.0%), but that is too few to judge."], "members": [{"member": "MoCl(CO)3", "BEB on Hartree–Fock's levels": 15.0, "BEB on G₀W₀'s levels": 17.7}, {"member": "MnCl(CO)3", "BEB on Hartree–Fock's levels": 13.0, "BEB on G₀W₀'s levels": 15.6}, {"member": "FeCl(CO)3", "note": "The methods disagree on the spin of FeCl(CO)3: the quartet is lower in ωB97M-V, by up to 0.09 eV. The relaxed FeCl(CO)3 is taken as the doublet in every method.", "BEB on Hartree–Fock's levels": 13.5, "BEB on G₀W₀'s levels": 16.1}, {"member": "RuCl(CO)3", "BEB on Hartree–Fock's levels": 15.4, "BEB on G₀W₀'s levels": 18.2}, {"member": "CoCl(CO)3", "note": "The methods disagree on the spin of CoCl(CO)3: the singlet is lower in B2GP-PLYP-D3(BJ), by up to 0.07 eV. The relaxed CoCl(CO)3 is taken as the triplet in every method.", "BEB on Hartree–Fock's levels": 12.8, "BEB on G₀W₀'s levels": 15.4}, {"member": "RhCl(CO)3", "BEB on Hartree–Fock's levels": 15.5, "BEB on G₀W₀'s levels": 18.2}, {"member": "IrCl(CO)3", "BEB on Hartree–Fock's levels": 15.9, "BEB on G₀W₀'s levels": 18.6}], "agreement": {"BEB on G₀W₀'s levels against BEB on Hartree–Fock's levels": {"on_each_member's_sign": {"agree": 7, "disagree": 0}, "on_each_pair's_order": {"agree": 20, "disagree": 0, "too_close_to_tell": 1}, "mean_difference": 2.67, "mean_absolute_difference_as_percent_of_the_mean_size": 18.5, "mean_absolute_difference_in_changes_between_members_as_percent_of_their_mean_size": 5.6}}}, {"quantity": "the mean static electronic polarisability, in Å³", "methods_and_checks": ["ωB97M-V without its VV10 term, in PySCF, with all electrons in x2c-TZVPPall and diffuse functions. The polarisability is the electronic part alone, from the dipole in small static fields. The check that follows covers only the members that are marked as within it. On 16 measured polarisabilities (of hydrides, halides, three metallocenes and OsO4), ωB97M-V is off by a mean of 0.31 Å³ (3.6%), which passes the limit of 6% that was set beforehand, as do its trends."], "members": [{"member": "MoCl(CO)3", "ωB97M-V": 15.5}, {"member": "MnCl(CO)3", "ωB97M-V": 13.1}, {"member": "FeCl(CO)3", "note": "The methods disagree on the spin of FeCl(CO)3: the quartet is lower in ωB97M-V, by up to 0.09 eV. The relaxed FeCl(CO)3 is taken as the doublet in every method.", "ωB97M-V": 13.2}, {"member": "RuCl(CO)3", "ωB97M-V": 14.4}, {"member": "CoCl(CO)3", "note": "The methods disagree on the spin of CoCl(CO)3: the singlet is lower in B2GP-PLYP-D3(BJ), by up to 0.07 eV. The relaxed CoCl(CO)3 is taken as the triplet in every method.", "ωB97M-V": 12.9}, {"member": "RhCl(CO)3", "ωB97M-V": 13.8}, {"member": "IrCl(CO)3", "ωB97M-V": 14.4}]}]}